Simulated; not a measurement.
{"formula": "Mg3PtGa", "space_group": "P2_1/c", "property": "plasma frequency and Fermi velocity", "method": {"name": "r²SCAN", "program": "The DFT code and BoltzTraP2 26.3.1", "known_error": "In our tests on 28 metals, its plasma frequencies missed the measured ones by 13% in the median and were mostly too high, most of all in the magnets Fe and FeSn, at 1.7 and 2.6 times the measured."}, "notes": ["The sums over the Fermi surface are at 300 K, without spin–orbit coupling. The plasma frequency is Drude's, unscreened. All electrons are taken to have one mean free path λ, which isn't calculated. Correlations that make electrons heavier are left out."], "caution": "Some of these results are doubtful; see the notes after them.", "values": {"plasma_frequency_eV": 4.61, "rms_fermi_velocity_1e5_m_per_s": 6.67, "resistivity_times_mean_free_path_1e-16_ohm_m2": 16.6, "lowest_plasma_frequency_eV": 4.24, "highest_plasma_frequency_eV": 4.96, "resistivity_times_mean_free_path_along_best_axis_1e-16_ohm_m2": 14.6, "resistivity_times_mean_free_path_along_worst_axis_1e-16_ohm_m2": 18.6}, "structure": {"cell": {"a": 6.799, "b": 6.391, "c": 8.912, "beta": 103.46}, "sites": [["Mg", "4e", 0.1272, 0.1438, 0.4246], ["Mg", "4e", 0.217, 0.5406, 0.6305], ["Mg", "4e", 0.3019, 0.0391, 0.7509], ["Pt", "4e", 0.0708, 0.7465, 0.3591], ["Ga", "4e", 0.4501, 0.6986, 0.9681]], "relaxed_in": "r²SCAN", "starting_structure": "a calculated one from the Alexandria database"}, "ground_state": {"method": "r²SCAN", "program": "dft", "energy_above_hull_meV_per_atom": 75, "magnetic_order": "none"}, "notes_on_the_results": {"notes": ["The plasma frequency is 4.96 eV along b, 4.59 at 3° from the normal to the ab plane and 4.24 at 3° from a, with a root mean square of 4.61. On their own k-mesh, these sums have 0.34 states per eV and atom at the Fermi level.", "The resistivity times λ is 14.6 × 10⁻¹⁶ Ω m² along b, 16.9 at 18° from the normal to the ab plane and 18.6 at 18° from a, with a harmonic mean of 16.6.", "A check of the slopes at some points suggests that the interpolation makes the plasma frequency about 5% too low."]}, "run_times": {"this_property": ["r²SCAN single point with band energies, 23 runs (20 atoms, 120 k-points): from 26 s (bands at 320 k-points) to 3.6 min (bands at 1,030 k-points) on 16 vCPUs, summing to 32 min.", "BoltzTraP2, band interpolation and Boltzmann transport, 4 runs (20 atoms): from 4 s (9 bands, 63 irreducible k-points) to 11 s (10 bands, 1,163 irreducible k-points) on 4 vCPUs (Intel Xeon), summing to 27 s.", "BoltzTraP2, band interpolation and Boltzmann transport, 2 runs (20 atoms, 10 bands): 27 s (3,311 irreducible k-points) and 3.5 min (9,270 irreducible k-points) on 32 vCPUs (AMD EPYC).", "Together these used 11 vCPU-hours."]}}